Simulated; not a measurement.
{"formula": "MgNi2Si", "space_group": "Pnma", "property": "orbital make-up of the electronic states", "method": {"name": "r²SCAN, with Löwdin's projections of the states", "program": "our DFT code", "known_error": "In our tests on 61 crystals, our DFT code and VASP agreed within 0.05 eV on a centre and 1 point on a share nine times in ten, but another choice of orbitals often changes a share by 10 to 60% of itself, and typically moves a centre by 0.1 eV, or by 0.3 for an early metal's d and 0.7 for a metal's p."}, "notes": ["Our DFT code projects the states on free atoms' orbitals, made orthogonal by Löwdin's method, and our own script averages over energy, so counts and shares are approximate.", "A shell's centre is the mean energy of the middle 80% of its filled states, over all its element's atoms, and its marks are the means around their 10% and 90% points. Its count includes its share of the bonds, so a formally empty shell has one too.", "Energies are from the Fermi level, and states are counted down to −12 eV, or −17 for Si 3p. A shell may have gaps between its marks, so its centre is a mean and needn't be a level. Weight in a distant band can pull a mark far out, and the centre too.", "Densities of states are of both spins, and are converged to about 5%, except beside narrow peaks and in dips. Those at the Fermi level are averaged over about 0.1 eV, so beside a steep edge they take in its tail.", "The rest of the states lies in shells that aren't named, such as most elements' outer s, or in no orbital, as between the atoms. Most metals' empty p shells aren't projected on, so their neighbours' counts and shares take in part of that weight."], "caution": "The crystal's structure or ground state is in some doubt; see the notes after the results.", "values": {"filled_shells": {"Ni 3d": {"electrons_per_atom": 9.0, "centre_eV": -1.99, "lower_mark_eV": -3.7, "upper_mark_eV": -0.8}, "Si 3p": {"electrons_per_atom": 3.5, "centre_eV": -4.09, "lower_mark_eV": -6.2, "upper_mark_eV": -1.0}}, "states_at_the_fermi_level_per_eV_per_atom": 0.37, "mean_states_per_eV_per_atom_in_ranges_from_the_fermi_level": {"−1.5 to 0 eV": 1.2, "−0.3 to 0 eV": 0.48, "0 to 0.3 eV": 0.34, "0 to 1.5 eV": 0.31}, "shares_at_the_fermi_level_percent": {"Ni 3d": 51, "Si 3p": 22, "the rest": 26}, "states_at_the_fermi_level_per_eV_per_atom_of_its_element": {"Ni 3d": 0.38, "Si 3p": 0.33}}, "structure": {"cell": {"a": 6.626, "b": 6.368, "c": 4.959}, "sites": [["Mg", "4c", 0.0254, 0.25, 0.1315], ["Ni", "8d", 0.1716, 0.0555, 0.6029], ["Si", "4c", 0.3794, 0.25, 0.8717]], "relaxed_in": "r²SCAN", "starting_structure": "a calculated one from the Alexandria database"}, "ground_state": {"method": "r²SCAN", "program": "our DFT code", "energy_above_hull_meV_per_atom": 88, "magnetic_order": "none"}, "notes_on_the_results": {"notes": ["Within 1.5 eV of the Fermi level the density of states, per eV and atom and averaged over about 0.1 eV, is highest (2.03) at −1.15 eV. Within 1.5 eV of the Fermi level it is lowest (0.19) at the upper end of that range.", "The remaining notes are on the crystal's structure and ground state.", "Another structure of this formula, one built by analogy with a form of CaNi₂Si, in space group P6_3/mmc, lies 5 meV per atom below the crystal."]}, "run_times": {"this_property": ["Our DFT code, r²SCAN single point with density of states (16 atoms, 252 k-points, 1,430-point k-mesh for the density of states): 79 s on 16 vCPUs (Intel Xeon)."]}}